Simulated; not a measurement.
{"formula": "(NH4)2Si(NH3)S3·2NH3", "space_group": "P-1", "property": "relaxed structure and formation energy", "method": {"name": "r²SCAN+rVV10", "program": "dft", "known_error": "On molecular and organic crystals with hydrogen in our tests, none with a Hubbard U, it put 14 formation energies 0.1 eV per atom below their measured enthalpies, and made volumes 5% too small, on average. Its competing phases and elements may have used any of our builds. Put on one zero, their energies agreed within 0.13 meV per atom in nine of ten, but about one magnetic run in fifty ended in another state."}, "notes": ["The hull is built from a list of measured and predicted phases of these elements, in the same method. Most of those were relaxed by a learned potential and then loosely by DFT, which in a few left the potential's cell as it was.", "The formation energy leaves out zero-point energy, which matters with so much hydrogen, and in our tests those of compounds rich in N–H bonds lay 0.06 to 0.19 eV per atom below their measured enthalpies.", "The cohesive energy is relative to free atoms, and not to free molecules.", "A label such as N1 counts that element's sites, in the structure's order.", "Our list of phases has no other structure of this formula, so none was compared.", "In a crystal of molecules, the gap in r²SCAN+rVV10 was typically 35 to 45% narrower than by G₀W₀ in our tests."], "values": {"formation_energy_eV_per_atom": -0.467, "energy_above_hull_meV_per_atom": 0, "cohesive_energy_eV_per_atom": 3.46, "band_gap_eV": 3.92, "gap_is_direct": false, "least_direct_gap_eV": 3.98, "density_g_per_cm3": 1.37, "volume_Å3_per_atom": 9.87, "magnetic_order": "none", "dimensions_of_bonding": 0, "is_polar": false, "nearest_neighbours_Å": {"N–H": 1.02, "Si–N": 1.88, "Si–S": 2.06}, "neighbours": {"Si": "1 N at 1.88 Å and 3 S (1 at 2.06, 1 at 2.09 and 1 at 2.10 Å) [SiNS₃ tetrahedron, angles 102 to 116°]", "N1 and N4": "3 H at 1.02 Å", "N2 and N5": "4 H at 1.03 to 1.06 Å", "N3": "3 H (2 at 1.03 and 1 at 1.04 Å) and 1 Si at 1.88 Å", "H1, H3, H4, H8, H12 and H17": "1 N at 1.02 Å, facing 1 S at 2.53 to 2.73 Å (N–H···S 146 to 164°)", "H2, H6, H7, H11, H14, H15 and H16": "1 N at 1.03 to 1.04 Å, facing 1 S at 2.26 to 2.49 Å (N–H···S 156 to 174°)", "H5 and H9": "1 N at 1.04 Å, facing 1 S at 2.22 to 2.24 Å (N–H···S 165 to 179°)", "H10 and H13": "1 N at 1.05 to 1.06 Å, facing 1 N at 1.76 to 1.82 Å (N–H···N 172 to 174°)", "S1, S2 and S3": "1 Si at 2.06 to 2.10 Å"}, "lowest_mixture_of_other_formulas": [{"formula": "(NH4)2S", "space_group": "Fm-3m", "share_of_atoms": 0.885, "formation_energy_eV_per_atom": -0.377, "structure_is_from": "OQMD"}, {"formula": "Si2N3H", "space_group": "Cmc2_1", "share_of_atoms": 0.063, "formation_energy_eV_per_atom": -1.14, "structure_is_from": "Alexandria"}, {"formula": "SiS2", "space_group": "P2_1/c", "share_of_atoms": 0.052, "formation_energy_eV_per_atom": -0.753, "structure_is_from": "the Materials Project"}], "energy_above_that_mixture_meV_per_atom": -23}, "measured": ["Measured at 123 K: a = 6.347 Å, b = 6.573 Å, c = 13.055 Å, α = 97.32°, β = 91.37° and γ = 94.13° (Meier and Korber, Dalton Transactions, 2009; COD 7000612). The relaxed volume is 4.7% smaller. In the measured cell, the relaxed fractional coordinates put every atom but H within 0.08 Å of its measured place, and every H within 0.41 Å. A measured place of H is often rough, above all where it was found with X-rays, which hardly see H and put it too near the atom that it is bonded to.", "Measured: volume 10.36 Å³/atom (123 K, diffraction)."], "structure": {"cell": {"a": 6.245, "b": 6.503, "c": 12.783, "alpha": 97.37, "beta": 90.96, "gamma": 93.97}, "sites": [["Si", "2i", 0.1155, 0.1797, 0.1955], ["N", "2i", 0.1575, 0.6567, 0.445], ["N", "2i", 0.233, 0.39, 0.8935], ["N", "2i", 0.2694, 0.9729, 0.12], ["N", "2i", 0.3416, 0.1487, 0.6224], ["N", "2i", 0.37, 0.5935, 0.6334], ["H", "2i", 0.0167, 0.6955, 0.4784], ["H", "2i", 0.0951, 0.4518, 0.8689], ["H", "2i", 0.1939, 0.7657, 0.3963], ["H", "2i", 0.1308, 0.5171, 0.3988], ["H", "2i", 0.226, 0.2304, 0.8691], ["H", "2i", 0.2354, 0.9504, 0.0392], ["H", "2i", 0.2395, 0.8321, 0.1473], ["H", "2i", 0.2063, 0.072, 0.6461], ["H", "2i", 0.2397, 0.4127, 0.9759], ["H", "2i", 0.2989, 0.6239, 0.5614], ["H", "2i", 0.2932, 0.6697, 0.6958], ["H", "2i", 0.341, 0.1137, 0.5424], ["H", "2i", 0.3624, 0.4321, 0.6371], ["H", "2i", 0.368, 0.4639, 0.866], ["H", "2i", 0.4312, 0.0127, 0.1314], ["H", "2i", 0.4723, 0.3448, 0.3614], ["H", "2i", 0.4694, 0.0805, 0.6502], ["S", "2i", 0.1668, 0.1299, 0.3499], ["S", "2i", 0.2015, 0.8868, 0.8614], ["S", "2i", 0.2555, 0.4581, 0.1523]], "relaxed_in": "r²SCAN+rVV10", "before_relaxation": {"source": "a measured one from the Crystallography Open Database", "space_group": "P-1", "cell": {"a": 6.347, "b": 6.573, "c": 13.055, "alpha": 97.32, "beta": 91.37, "gamma": 94.13}, "sites": [["Si", "2i", 0.1159, 0.1821, 0.1944], ["N", "2i", 0.164, 0.662, 0.4459], ["N", "2i", 0.2355, 0.397, 0.896], ["N", "2i", 0.2691, 0.983, 0.1217], ["N", "2i", 0.3369, 0.154, 0.6255], ["N", "2i", 0.3699, 0.605, 0.6363], ["H", "2i", 0.013, 0.648, 0.455], ["H", "2i", 0.111, 0.468, 0.871], ["H", "2i", 0.172, 0.768, 0.401], ["H", "2i", 0.182, 0.542, 0.397], ["H", "2i", 0.214, 0.243, 0.876], ["H", "2i", 0.2327, 0.9714, 0.0532], ["H", "2i", 0.2395, 0.86, 0.1453], ["H", "2i", 0.251, 0.032, 0.649], ["H", "2i", 0.258, 0.434, 0.9731], ["H", "2i", 0.297, 0.634, 0.571], ["H", "2i", 0.309, 0.683, 0.699], ["H", "2i", 0.341, 0.08, 0.551], ["H", "2i", 0.35, 0.453, 0.642], ["H", "2i", 0.364, 0.452, 0.86], ["H", "2i", 0.4097, 0.0204, 0.1311], ["H", "2i", 0.473, 0.357, 0.363], ["H", "2i", 0.48, 0.11, 0.646], ["S", "2i", 0.1676, 0.1368, 0.347], ["S", "2i", 0.1972, 0.8888, 0.8622], ["S", "2i", 0.2525, 0.4602, 0.1521]]}}, "notes_on_the_results": {"notes": ["DFT reaches this structure both by itself and after a learned potential has taken the relaxation's first steps. No distortion of lower symmetry was looked for, except any that an order of spins or orbitals brings, so the crystal may be unstable against one.", "The strongest bonds, judged by their lengths, form separate SiNH₃S₃, NH₄ and NH₃ groups, and the shortest contact between those is N–H at 1.76 Å. Between atoms other than H it is N–N at 2.82 Å.", "The formation energy is relative to diamond Si, N₂ molecules, H₂ molecules and orthorhombic S₈.", "The SiS₂ in the mixture lies 7 meV per atom below a measured form, which is in space group Ibam (COD 1010272).", "The relaxed crystal is itself among the listed phases, one from the Materials Project, and the Materials Project or the COD lists a sample in its space group.", "No moments survive from a start with parallel spins.", "The band gap is indirect, from the zone-boundary point k = (0.5, 0, 0) to Γ. The least direct gap lies at Γ. Here k is in the reciprocal axes of the conventional cell."]}, "run_times": {"relaxation_and_ground_state": ["The learned potential PET-MAD, first guess at the structure, which DFT may not use (52 atoms): 25 s on 4 vCPUs (AMD EPYC).", "r²SCAN+rVV10 single point, 2 runs (52 atoms, 18 k-points, spin-polarised): 9 to 10 s each on 16 vCPUs (AMD EPYC).", "r²SCAN+rVV10 relaxation, 3 runs (52 atoms): from 15 s (12 k-points, 9 steps) to 23 s (90 k-points, 2 steps) on 16 vCPUs (AMD EPYC), summing to 60 s.", "r²SCAN+rVV10 single point with band energies, 3 runs (52 atoms, 24 k-points): from 10 s (bands at 15 k-points) to 18 s (bands at 83 k-points) on 16 vCPUs (AMD EPYC), summing to 41 s.", "Together these used 34 vCPU-minutes."]}}